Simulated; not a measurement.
{"formula": "EuAsO2Br", "space_group": "P2_1/m", "property": "magnetic ordering temperature, exchange couplings and magnons", "method": {"name": "r²SCAN+U (U = 5.4 eV on Eu) linear response, with a classical Monte Carlo", "program": "The DFT code and UppASD 6.0.2", "known_error": "It gave 0.5 to 2.9 times the measured one, and came within a quarter for none."}, "notes": ["These values belong to the calculated collinear order, which may well not be the real one, and another order would have others.", "The spins are turned slightly, with all the electrons free to relax, and the energy is mapped on E = −Σ J e·e over pairs of unit vectors, so a positive J favours parallel spins.", "The Curie–Weiss temperature is much rougher than an ordering temperature, and can have the wrong sign where couplings compete.", "A coupling's neighbours are the number of such pairs that an atom of its first site has, on average.", "With the same couplings, quantum spins S would have mean-field and Curie–Weiss temperatures (S + 1)/S times as large as these classical ones.", "The model leaves out the spins' dipolar energy, which matters where they order at a few kelvin.", "With a U the couplings and magnons may still be too strong. Classical spins order too low, which can hide that in the temperature.", "The remaining notes are on the crystal's structure and ground state.", "r²SCAN can make the volume of a compound of divalent Eu 5% too small.", "r²SCAN puts europium's filled 4f states too high, so the real gap may be much wider than r²SCAN's.", "r²SCAN can choose the wrong magnetic order, or give one to a crystal that really has none."], "caution": "The crystal's structure or ground state is in some doubt; see the notes after the results.", "values": {"curie_temperature_K": 3.8, "mean_field_temperature_K": 6.3, "curie_weiss_temperature_K": 6.3, "model_keeps_the_order": true, "magnon_bandwidth_meV": 0.74, "spin_wave_stiffness_meV_Å2": 1.3, "exchange_stiffness_pJ_per_m": 0.04, "mean_spins_with_what_they_induce_μB": {"Eu": 7.0}, "chief_couplings": [{"pair": "Eu–Eu", "distance_Å": 3.82, "neighbours": 2, "J_meV": 0.53}, {"pair": "Eu–Eu", "distance_Å": 4.16, "neighbours": 2, "J_meV": 0.11}, {"pair": "Eu–Eu", "distance_Å": 4.71, "neighbours": 2, "J_meV": 0.04}, {"pair": "Eu–Eu", "distance_Å": 6.41, "neighbours": 2, "J_meV": 0.06}, {"pair": "Eu–Eu", "distance_Å": 7.11, "neighbours": 2, "J_meV": 0.04}]}, "structure": {"cell": {"a": 7.112, "b": 4.164, "c": 7.175, "beta": 103.66}, "sites": [["Eu", "2e", 0.1945, 0.25, 0.4242], ["As", "2e", 0.1254, 0.25, 0.9141], ["O", "2e", 0.9511, 0.25, 0.0668], ["O", "2e", 0.9873, 0.25, 0.6755], ["Br", "2e", 0.5727, 0.25, 0.2934]], "relaxed_in": "r²SCAN", "starting_structure": "a calculated one from the Open Quantum Materials Database"}, "ground_state": {"method": "r²SCAN", "program": "dft", "energy_above_hull_meV_per_atom": 78, "magnetic_order": "ferromagnetic", "kind_of_order_is_decided_in_this_method": false}, "notes_on_the_results": {"notes": ["Europium's couplings are weak, so they can be sensitive to the PAW data, to the U, and to the orbitals on which that acts, which here are orthogonalised pseudo-atomic ones.", "In this calculation it is an insulator.", "All of one atom's couplings add up to: Eu +1.62 meV. The model fades them out between 7 and 14 Å, and each sum is of the faded ones, though the chief couplings are given whole.", "In the model this order is stable against every small turn, so no spiral, canting or other order lies lower.", "The magnons are from linear spin-wave theory without anisotropy. Their stiffness is the geometric mean of three principal values that run from 0.94 to 1.5 meV Å².", "The response is on a k-mesh of 96 points, with a smearing of 0.05 eV.", "The remaining notes are on the crystal's structure and ground state.", "The magnetic order is undecided, since the lowest states are too close to rank with confidence."]}, "run_times": {"this_property": ["r²SCAN+U single point (10 atoms, 72 k-points, spin-polarised, light settings): 14 s on 4 vCPUs (Intel Xeon).", "r²SCAN+U single point with exchange couplings (10 atoms, 96 k-points, spin-polarised): 5.6 min on 4 vCPUs (Intel Xeon).", "UppASD, classical Heisenberg Monte Carlo temperature scan with the model's ground state and spin waves (2 spins and 100 couplings per cell, supercells of some thousands of spins): 2.5 min on 2 vCPUs (AMD EPYC).", "Together these used 28 vCPU-minutes."]}}